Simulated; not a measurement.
{"formula": "KEuPSe4", "space_group": "P2_1/m", "property": "electric field gradients and quadrupole couplings", "method": {"name": "r²SCAN+rVV10", "program": "dft", "known_error": "In our tests on 74 crystals, none a known magnet or with a U, 83 quadrupole couplings lay typically 10% from the measured ones, but small ones can be far off, and in four salts with nearly degenerate d orbitals Fe's Mössbauer splittings were mostly 1.6 to 3 times too large."}, "notes": ["The gradients are for atoms at rest. Vzz is the tensor's principal value of largest size. A coupling is the size of eQVzz/h, for the isotope's tabulated quadrupole moment Q (Stone, IAEA, INDC(NDS)-0833, 2021). A site's number counts its element's sites in the structure's order.", "Spin–orbit coupling is left out, which can move the gradients at and beside Eu. In our tests it moved some heavy elements' by next to nothing, and Bi's in Bi₂Se₃ by over half.", "We haven't compared a gradient at Eu with measurement, so the known error doesn't cover it.", "The gradients are those of the magnetic state, whose order, uneven filling of the orbitals or slight distortion can give a site a gradient or an asymmetry that the structure's symmetry forbids. Where it makes a site's atoms differ, the largest is given. An NQR line leaves out the hyperfine field of that order, which would split it.", "The remaining notes are on the crystal's structure and ground state.", "r²SCAN can make the volume of a compound of divalent Eu 5% too small.", "r²SCAN puts europium's filled 4f states too high, so the real gap may be much wider than r²SCAN's.", "r²SCAN+rVV10 can choose the wrong magnetic order, or give one to a crystal that really has none."], "caution": "The crystal's structure or ground state is in some doubt; see the notes after the results.", "values": {"sites": {"K": {"Vzz_1e21_V_per_m2": 0.99, "asymmetry": 0.74, "Vzz_axis": "at 63° to its shortest bond (to Se)", "isotope": "39K", "quadrupole_coupling_size_MHz": 1.45, "highest_NQR_line_MHz": 0.788}, "Eu": {"Vzz_1e21_V_per_m2": -7.25, "asymmetry": 0.62, "isotope": "151Eu", "quadrupole_coupling_size_MHz": 158, "highest_NQR_line_MHz": 44.6}, "P": {"Vzz_1e21_V_per_m2": 0.64, "asymmetry": 0.75}, "Se1": {"Vzz_1e21_V_per_m2": 43.9, "asymmetry": 0.03}, "Se2": {"Vzz_1e21_V_per_m2": 45.2, "asymmetry": 0.02}, "Se3": {"Vzz_1e21_V_per_m2": 44.7, "asymmetry": 0.02}}}, "structure": {"cell": {"a": 6.797, "b": 6.902, "c": 8.912, "beta": 107.77}, "sites": [["K", "2e", 0.2266, 0.25, 0.4308], ["Eu", "2e", 0.2715, 0.25, 0.9512], ["P", "2e", 0.702, 0.25, 0.8044], ["Se", "2e", 0.8787, 0.25, 0.0586], ["Se", "2e", 0.9021, 0.25, 0.6514], ["Se", "4f", 0.4938, 0.5042, 0.7583]], "relaxed_in": "r²SCAN+rVV10", "starting_structure": "a measured one from the Crystallography Open Database"}, "ground_state": {"method": "r²SCAN+rVV10", "program": "dft", "energy_above_hull_meV_per_atom": 13, "magnetic_order": "antiferromagnetic", "kind_of_order_is_decided_in_this_method": false}, "notes_on_the_results": {"notes": ["The remaining notes are on the crystal's structure and ground state.", "The magnetic order is undecided, since the lowest states are too close to rank with confidence."]}, "run_times": {"this_property": ["r²SCAN+rVV10 single point with electric field gradients (28 atoms, 120 k-points, spin-polarised): 2.9 min on 16 vCPUs (AMD EPYC)."]}}